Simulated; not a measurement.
{"material": "amorphous Si₁₁Ge₅Se₆₁Te₂₃", "family": "selector and phase-change alloys", "design": {"base": "Se", "second": "Ge", "second_percent": 5, "third": "Si", "third_percent": 11, "fourth": "Te", "fourth_percent": 23}, "nominal_atomic_percent": {"Ge": 5.0, "Se": 61.0, "Si": 11.0, "Te": 23.0}, "method": "One cell of this glass, which learned potentials quenched from the melt and DFT then relaxed. One cell's values scatter about the glass's. The melts were cooled under a load, which was chosen to bring six trial glasses near their measured densities. So fast a quench leaves more disorder than a real glass has, and the composition may really crystallise or unmix. VASP then calculated the cells in r²SCAN+rVV10 at one k-point, without spin. A cell counts as relaxed if no force is over 0.15 eV/Å. A learned potential proposes how the ions follow a strain or a field, and directions in which it slides are pinned. That can leave one cell's modulus a fifth too high. The moduli are Voigt's averages, an upper bound. Neighbours are counted within 0.4 Å of the sum of their covalent radii but not across four-membered rings, and their means are over the atoms. The mean bond length averages each kind of bond's median. The formation energy is from the elements' crystals and molecules, whose runs had their own cutoff and k-meshes, with no correction. The electrons' responses are plain r²SCAN's. The spectrum is of independent electrons on a finer mesh, with the empty bands raised by HSE06's shift. Tauc's line is fitted where α is 100,000 to 400,000 per cm. The index is at 1550 nm, from that spectrum alone. The index leaves out the defects' absorption, below the Tauc gap or under 0.25 eV in r²SCAN. A nearly gapless cell's index can be a fifth from the others'.", "check_against_measurements": {"summary": "Against measurements on chalcogenide films and glasses, this method's mean error, and its root-mean-square error in a change, were: density 3% low and 4% (32 cases, and 1 with no value); Young's modulus 14% low and 20% (32 cases); index 7% high and 11% (18 cases); dielectric constant κ 4% high and 24% (8 cases, and 2 with no value); Tauc gap 22% low and 29% (27 cases). Over amorphous materials of all sorts, they were 1% high and 2% for 50 bond lengths, and 1% high and 13% for 53 coordination numbers. Between like materials the Tauc gap did no better than predicting no change. There were too few cases to judge dielectric constant κ. No formation energy or thermal conductivity was compared.", "properties": {"density": {"bar": "met", "least_change_taken_as_resolved": "10%"}, "Young's modulus": {"bar": "missed, with an error in a change of 20%, against a bar of 13% and 44% for predicting no change", "least_change_taken_as_resolved": "22%"}, "refractive index": {"bar": "missed, with an error in a change of 11%, against a bar of 3.5% and 22% for predicting no change", "least_change_taken_as_resolved": "13%"}, "mean bond length": {"bar": "missed, with an error in a change of 2.7% among films, against a bar of 2% and 22% for predicting no change", "least_change_taken_as_resolved": "4%"}, "mean coordination number": {"bar": "missed, with an error in a change of 13% (15% among films), against a bar of 10% and 69% for predicting no change", "least_change_taken_as_resolved": "17%"}}, "failed": {"Tauc gap, between like materials": "an error in a change of 29%, against a bar of 9% and 24% for predicting no change"}}, "atoms_in_the_cell": {"Ge": 5, "Se": 61, "Si": 11, "Te": 23}, "density_g_per_cm3": 4.418, "youngs_modulus_gpa": 16.087, "mean_coordination": 2.38, "mean_bond_length_angstrom": 2.431, "formation_energy_ev_per_atom": -0.124, "refractive_index": 2.91, "tauc_gap_ev": 1.061, "bulk_modulus_gpa": 12.388, "shear_modulus_gpa": 6.266, "hse06_gap_between_levels_at_gamma_ev": 0.77, "failures": ["It gave no response to a field. Its ε∞ was very uneven or far too large, as a level in the gap can make it, and is left out."], "structure_from_the_learned_potential": {"cubic_cell_side_angstrom": 14.737, "positions_angstrom": {"Ge": [[10.366, 11.477, 9.784], [7.396, 2.411, 10.829], [4.921, 5.025, 11.018], [2.945, 7.524, 1.35], [11.957, 14.177, 7.764]], "Se": [[3.134, 12.582, 13.601], [14.186, 14.727, 8.325], [1.037, 1.176, 5.026], [13.459, 11.689, 14.593], [3.516, 3.164, 3.174], [8.721, 4.036, 9.633], [14.322, 8.617, 7.257], [13.61, 3.361, 6.73], [8.856, 0.929, 11.981], [10.723, 9.171, 10.314], [2.97, 7.376, 8.829], [2.635, 4.818, 11.592], [11.69, 6.415, 2.05], [5.1, 7.849, 0.414], [12.495, 0.791, 11.739], [8.282, 8.478, 13.666], [5.804, 5.433, 5.107], [2.944, 6.941, 3.678], [6.846, 2.386, 3.006], [0.046, 4.527, 3.474], [11.283, 6.312, 5.504], [4.939, 10.515, 9.932], [7.598, 10.084, 12.058], [5.928, 7.18, 11.159], [8.244, 12.461, 9.483], [10.279, 0.955, 8.494], [1.179, 11.096, 9.301], [5.304, 4.493, 8.711], [3.14, 10.082, 6.564], [2.361, 4.573, 6.445], [4.955, 1.849, 6.179], [2.187, 5.391, 0.55], [2.528, 1.923, 8.95], [2.588, 12.688, 3.005], [4.858, 11.213, 14.392], [14.383, 6.608, 10.506], [9.851, 10.835, 1.648], [10.204, 1.545, 1.204], [10.109, 9.797, 5.471], [6.166, 3.618, 12.475], [4.739, 12.477, 3.888], [6.975, 11.838, 13.528], [6.163, 0.883, 9.5], [0.064, 12.011, 5.735], [12.13, 0.022, 5.441], [10.746, 3.823, 10.847], [8.581, 12.56, 5.563], [2.54, 8.536, 12.104], [1.575, 9.361, 0.871], [8.506, 8.208, 4.654], [13.136, 3.529, 14.726], [11.856, 11.812, 7.974], [11.769, 6.489, 13.008], [13.272, 13.825, 0.766], [2.719, 14.527, 9.886], [10.979, 12.596, 11.811], [5.626, 10.583, 2.814], [3.848, 13.402, 7.943], [9.434, 4.534, 14.629], [7.495, 14.676, 5.967], [11.275, 6.247, 7.822]], "Si": [[0.922, 10.456, 7.124], [10.655, 1.538, 10.685], [11.608, 5.214, 0.168], [2.168, 4.995, 2.772], [4.133, 8.444, 10.472], [0.683, 3.41, 5.361], [13.935, 1.118, 6.368], [1.836, 6.816, 10.733], [3.31, 11.285, 8.491], [4.74, 2.302, 8.432], [4.193, 3.798, 5.272]], "Te": [[0.9, 10.659, 3.656], [6.181, 9.17, 4.902], [13.853, 8.065, 1.365], [12.438, 2.319, 2.143], [2.864, 14.452, 0.609], [8.793, 1.115, 4.083], [13.401, 11.78, 12.055], [5.923, 5.529, 1.165], [7.802, 4.474, 6.523], [10.523, 9.386, 14.416], [9.372, 7.683, 8.734], [6.828, 1.317, 0.66], [7.511, 13.562, 1.443], [14.158, 7.347, 13.229], [13.993, 8.243, 4.738], [14.105, 2.826, 11.235], [3.196, 1.85, 13.584], [7.359, 11.281, 7.363], [1.024, 0.827, 12.268], [10.477, 13.625, 1.043], [11.796, 9.871, 3.562], [9.954, 4.06, 4.92], [8.559, 6.267, 1.604]]}}, "structure_relaxed_by_dft": {"cubic_cell_side_angstrom": 14.684, "positions_angstrom": {"Ge": [[10.322, 11.396, 9.721], [7.341, 2.314, 10.796], [4.806, 4.822, 10.968], [2.742, 7.598, 1.195], [12.024, 14.141, 7.833]], "Se": [[2.235, 12.696, 13.392], [14.294, 14.616, 8.348], [1.116, 1.151, 4.977], [13.234, 11.554, 14.613], [3.488, 3.204, 3.022], [8.582, 4.157, 9.88], [14.318, 8.788, 7.063], [13.705, 3.317, 6.816], [8.782, 0.775, 11.889], [10.383, 9.116, 10.402], [2.901, 7.273, 8.761], [2.503, 4.708, 11.472], [11.394, 6.557, 2.104], [4.853, 7.912, 0.173], [12.478, 0.742, 11.7], [8.004, 8.78, 13.914], [5.846, 5.417, 5.018], [2.866, 7.005, 3.535], [6.849, 2.115, 2.786], [0.004, 4.499, 3.496], [11.5, 6.259, 5.613], [5.054, 10.269, 9.883], [7.188, 10.541, 12.578], [5.869, 6.968, 11.18], [8.272, 12.499, 9.36], [10.405, 1.087, 8.458], [1.312, 11.074, 9.213], [5.366, 4.469, 8.657], [3.305, 9.98, 6.473], [2.473, 4.526, 6.36], [5.111, 1.819, 5.954], [1.887, 5.452, 0.49], [2.746, 1.72, 8.801], [3.504, 12.852, 2.903], [3.731, 11.079, 14.129], [14.22, 6.533, 10.537], [9.809, 10.454, 2.179], [10.078, 1.659, 0.646], [10.527, 9.755, 5.586], [5.74, 3.136, 12.363], [5.553, 12.208, 3.881], [5.992, 11.905, 14.081], [6.488, 0.904, 9.097], [0.475, 12.21, 5.618], [12.181, 0.025, 5.501], [10.624, 3.797, 11.04], [8.943, 12.406, 5.463], [2.458, 8.453, 12.011], [1.322, 9.373, 0.667], [9.052, 8.051, 4.804], [12.946, 3.839, 14.549], [11.94, 11.765, 8.034], [11.476, 6.791, 12.964], [13.098, 13.786, 0.783], [3.252, 14.365, 9.831], [10.976, 12.507, 11.733], [5.87, 10.085, 2.817], [4.115, 13.194, 7.922], [9.202, 4.699, 14.53], [7.792, 14.516, 5.838], [11.429, 6.197, 7.957]], "Si": [[1.108, 10.51, 6.991], [10.613, 1.53, 10.706], [11.338, 5.462, 0.142], [2.084, 5.019, 2.705], [4.104, 8.251, 10.434], [0.749, 3.384, 5.345], [14.016, 1.083, 6.397], [1.747, 6.728, 10.665], [3.457, 11.083, 8.459], [4.914, 2.27, 8.203], [4.265, 3.756, 5.122]], "Te": [[1.556, 11.186, 3.502], [6.624, 8.833, 4.877], [13.556, 8.139, 1.378], [12.201, 2.426, 1.842], [1.291, 13.923, 0.867], [8.85, 1.261, 4.036], [13.427, 11.817, 12.101], [5.657, 5.607, 1.014], [7.86, 4.578, 6.493], [10.254, 9.866, 14.492], [9.367, 7.474, 8.743], [6.622, 0.418, 0.782], [8.116, 13.088, 1.863], [13.883, 7.576, 13.102], [14.305, 8.348, 4.531], [14.047, 2.771, 11.2], [1.801, 1.827, 0.058], [7.577, 11.207, 7.235], [1.4, 1.217, 12.088], [10.34, 13.82, 0.248], [12.22, 10.052, 3.573], [10.083, 4.119, 4.999], [8.211, 6.207, 1.731]]}}, "run_times": ["melt and quench on a learned NEP in LAMMPS, and an anneal on PET-MAD-S 1.6, 6 runs (100 atoms): 961 to 1,336 s each on 4 vCPUs (AMD EPYC).", "r²SCAN+rVV10 relaxation in VASP, 6 runs (100 atoms): 1,092 to 7,732 s each on 16 vCPUs (AMD EPYC).", "r²SCAN response to a field in VASP, with no result, 2 runs: 137 to 606 s each on 16 vCPUs (AMD EPYC).", "r²SCAN+rVV10 elastic constants in VASP, 5 runs (100 atoms): 1,189 to 2,165 s each on 16 vCPUs (AMD EPYC).", "HSE06 levels in VASP, 4 runs (100 atoms): 163 to 2,286 s each on 16 vCPUs (AMD EPYC).", "r²SCAN optical spectrum in VASP, 4 runs (100 atoms): 753 to 975 s each on 16 vCPUs (AMD EPYC).", "r²SCAN response to a field in VASP, 2 runs (100 atoms): 2,875 to 3,220 s each on 16 vCPUs (AMD EPYC).", "r²SCAN+rVV10 force constants in VASP, 2 runs (100 atoms): 766 to 839 s each on 16 vCPUs (AMD EPYC, Intel Xeon).", "r²SCAN+rVV10 elastic constants in VASP, with no result: 9,261 s on 16 vCPUs (Intel Xeon)."]}